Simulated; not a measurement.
{"formula": "Pd8Pt2Ga", "space_group": "C2/m", "property": "electric field gradients and quadrupole couplings", "method": {"name": "r²SCAN", "program": "our DFT code", "known_error": "These runs use's own PAW data, which differ from the ground state's."}, "notes": ["The gradients are for atoms at rest. Vzz is the tensor's principal value of largest size. A coupling is the size of eQVzz/h, for the isotope's tabulated quadrupole moment Q (Stone, IAEA, INDC(NDS)-0833, 2021). A site's number counts its element's sites in the structure's order.", "Spin–orbit coupling is left out, which can move the gradients at and beside Pt. In our tests it moved some heavy elements' by next to nothing, and Bi's in Bi₂Se₃ by over half.", "We haven't compared a gradient at Pt with measurement, so the known error doesn't cover it."], "caution": "Some of these results are doubtful; see the notes after them.", "structure": {"cell": {"a": 14.055, "b": 3.919, "c": 6.141, "beta": 105.14}, "sites": [["Pd", "4i", 0.0893, 0, 0.4444], ["Pd", "4i", 0.1802, 0, 0.9077], ["Pd", "4i", 0.366, 0, 0.8251], ["Pd", "4i", 0.4557, 0, 0.2699], ["Pt", "4i", 0.2751, 0, 0.3679], ["Ga", "2a", 0, 0, 0]], "relaxed_in": "r²SCAN", "starting_structure": "a calculated one from the Alexandria database"}, "values": {"sites": {"Pd1": {"Vzz_1e21_V_per_m2": 2.27, "asymmetry": 0.42, "isotope": "105Pd", "quadrupole_coupling_size_MHz": 36.3, "highest_NQR_line_MHz": 10.5}, "Pd2": {"Vzz_1e21_V_per_m2": 1.03, "asymmetry": 0.04, "isotope": "105Pd", "quadrupole_coupling_size_MHz": 16.4, "highest_NQR_line_MHz": 4.91}, "Pd3": {"Vzz_1e21_V_per_m2": 2.04, "asymmetry": 0.56, "isotope": "105Pd", "quadrupole_coupling_size_MHz": 32.6, "highest_NQR_line_MHz": 9.27}, "Pd4": {"Vzz_1e21_V_per_m2": 0.74, "asymmetry": 0.27, "isotope": "105Pd", "quadrupole_coupling_size_MHz": 11.9, "highest_NQR_line_MHz": 3.51}, "Pt": {"Vzz_1e21_V_per_m2": -4.68, "asymmetry": 0.01, "Vzz_axis": "at 85° to its shortest bond (to Pt)"}, "Ga": {"Vzz_1e21_V_per_m2": -0.88, "asymmetry": 0.04, "isotope": "69Ga", "quadrupole_coupling_size_MHz": 3.66, "highest_NQR_line_MHz": 1.83}}}, "ground_state": {"method": "r²SCAN", "program": "our DFT code", "energy_above_hull_meV_per_atom": 10, "magnetic_order": "none"}, "notes_on_the_results": {"notes": ["By Löwdin's projections in our DFT code, Pt's d orbitals hold 8.98 electrons, and dxy + dx²−y² − (dxz + dyz)/2 − dz² is −0.08, with z along the axis of Vzz. These counts move charge from anions to cations, so they compare only between sites with like neighbours, and to about 0.03 electron. A positive imbalance makes Vzz more positive, but uneven p orbitals, which aren't counted, often outweigh it.", "The gradient at Pd1, Pd2, Pd3, Pd4 and Pt is what is left of large parts that cancel. In our repeats of gradients over 0.3 × 10²¹ V/m² that passed our other checks, our DFT code's and VASP's sizes differed by over a quarter at 3 of 36 sites of Pd.", "At Pd1, Pd2, Pd3, Pd4 and Ga, a coarser mesh of k-points may change the gradient by up to a quarter, or by 0.04 × 10²¹ V/m² where it is small."]}, "run_times": {"this_property": ["Our DFT code, r²SCAN single point with electric field gradients (11 atoms, 1,280 k-points): 52 s on 16 vCPUs (Intel Xeon).", "Our DFT code, r²SCAN single point with electric field gradients on a coarser k-mesh as a check (11 atoms, 600 k-points): 92 s on 4 vCPUs (Intel Xeon).", "Our DFT code, r²SCAN single point (11 atoms, 600 k-points): 26 s on 16 vCPUs (AMD EPYC).", "Together these used 27 vCPU-minutes."]}}